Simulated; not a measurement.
{"material": "amorphous SiO₂/largely crystalline HfO₂ with an oxide layer of 75% La and 25% Hg", "family": "dipole layers between amorphous silica and largely crystalline hafnia", "design": {"dopant": "La", "codopant": "Hg", "share": 25}, "added_cations_1e14_per_cm2": {"Hg": 1.81, "La": 5.44}, "method": "Learned potentials made this structure. NEP89 quenched the two films, and PET-MAD relaxed them, and then, with every mass set to 25 u, melted the middle of the stack at 5000 K, held it at 3200 K for 4.5 ps, cooled it to 1400 K in 9 ps and then to 100 K, and relaxed it. r²SCAN at 500 eV (PAW, Γ point, dipole correction) then relaxed it for up to 12 steps, towards 0.12 eV/Å. Atoms tagged 0 stayed where the potentials put them, and those tagged 2 moved as one body. The undoped stacks' and crystalline oxides' values were calculated beforehand in the DFT code, with the same PAW files. A threshold shift is the vacuum step of a blank, which is the same stack with a layer of HfO₂, less this stack's.", "check_against_measurements": "This method missed its check: for six elements, differences between mean shifts were 0.32 V off, where 0.25 was allowed and predicting no change gives 0.44. That supports a large change's direction, and not its size. The other quantities are unchecked. No measured shift was compared for Hg.", "limits": "There is no silicon channel, gate metal or fixed charge, and the layer was put at the interface by hand. The potentials have no explicit long-range electrostatics. PET-MAD's energies favour large dipoles more than r²SCAN's do, so it probably exaggerates differences between layers. The slab's free faces can set its gap. The melt's height is fixed by an assumed volume for each oxide, which the added thickness mostly repeats.", "note": "This is one small glass. Its step scatters from glass to glass by 0.6 to 1.2 V, depending on the layer, so only the mean of many is a prediction. A state's shares are as the DFT code divides it among the atoms, and another division would give other shares.", "zero_of_the_shifts": "The blank only adds HfO₂ to HfO₂, which should shift nothing, yet its vacuum step lies 0.26 ± 0.05 V from that of the stack with no layer, for an unknown cause. So the zero of these shifts is unsure by about that much, and those from the blank were mostly more negative than the measured ones.", "threshold_shift_of_all_cells_V": {"mean": -0.756, "standard_error": 0.068, "cells": 102, "mean_from_the_stack_with_no_layer": -0.483}, "r2SCAN": {"vacuum_step_hafnia_less_silica_eV": -0.7, "slab_gap_eV": 3.696, "highest_filled_state_shares": {"Si": 0.03, "O": 0.94, "Hf": 0.01, "La": 0.02, "Hg": 0.0}, "lowest_empty_state_shares": {"Si": 0.02, "O": 0.54, "Hf": 0.04, "La": 0.08, "Hg": 0.32}, "threshold_shift_V": -1.321, "largest_force_left_eV_per_angstrom": 1.697, "dopants": {"Hg": {"effective_coordination_number": 1.99, "oxygen_bond_angstrom": 1.993, "share_of_its_oxygens_on_Si": 0.5, "share_of_its_oxygens_on_Hf": 0.5}, "La": {"effective_coordination_number": 4.83, "oxygen_bond_angstrom": 2.4, "share_of_its_oxygens_on_Si": 0.46, "share_of_its_oxygens_on_Hf": 0.54}}, "Si_O_Si_bridges": 39, "oxygens_on_one_Si": 18, "O_O_bonds": 0}, "structure_from_the_learned_potentials": {"cell_angstrom": [10.5, 10.5, 29.0], "elements": "Si O O Si O O Si O O O O O O O O O O O Si Si O Si O O O O Si Si O O Si O O Si Si O Si O Si Si O O O O Si Si O O O O O O O Si Si O O O Si Si Si O O Si O O O Si O O O Si O Hf Hf O Hf O O O Hf O O Hf O O O O O O Hf Hf Hf O O O O Hf O Hf Hf O O Hf Hf O O Hf O Hf Hf O Hf O Hf O Hf O O O O O Hf O O Hf O O O Hf O O O O O O O O O O O Hf O Hf La O La O La La O Hg O Hg O La O O O O O O La", "tags": "1101100101110010011011110110010001000101000001111001001000110110100010101112221221122122211212112222111212211222211211112211221211212112212211121111111111111111111", "positions_angstrom": [[5.228, 9.42, 10.87], [3.531, 6.559, 9.801], [6.627, 9.704, 5.312], [9.386, 1.621, 11.965], [9.989, 5.501, 11.632], [6.718, 4.893, 7.506], [4.509, 2.993, 8.219], [5.886, 2.927, 9.067], [7.6, 8.615, 7.603], [3.964, 3.208, 15.5], [5.588, 5.811, 11.612], [9.703, 2.356, 10.51], [5.556, 5.339, 5.168], [1.045, 4.351, 5.829], [4.106, 9.83, 9.778], [8.348, 3.036, 8.169], [1.243, 9.675, 5.443], [7.755, 4.72, 9.963], [0.73, 9.562, 11.902], [0.204, 8.68, 6.219], [4.578, 8.178, 11.676], [6.461, 0.807, 12.993], [6.537, 3.24, 15.83], [0.771, 8.936, 10.393], [4.457, 6.346, 7.288], [10.002, 0.127, 11.904], [4.235, 6.586, 11.322], [7.862, 9.688, 6.388], [9.864, 2.401, 6.132], [0.368, 8.428, 12.979], [4.021, 10.445, 8.328], [7.293, 3.114, 5.72], [2.915, 6.08, 5.195], [0.68, 2.337, 9.692], [3.371, 5.82, 8.351], [4.822, 3.277, 6.639], [7.117, 3.914, 8.749], [0.8, 0.774, 9.216], [1.555, 5.878, 6.085], [9.934, 8.443, 14.34], [3.652, 4.265, 8.768], [3.831, 10.454, 5.208], [1.917, 5.953, 7.666], [3.85, 1.557, 8.418], [6.113, 4.17, 6.167], [5.324, 2.298, 15.317], [6.581, 9.004, 10.081], [8.985, 9.956, 9.372], [8.445, 7.896, 13.962], [1.891, 1.73, 6.061], [5.171, 9.845, 7.347], [1.562, 3.183, 10.726], [8.015, 0.734, 6.877], [0.844, 2.901, 6.565], [9.234, 10.485, 18.857], [9.223, 9.119, 5.71], [2.683, 10.059, 7.493], [0.941, 3.118, 8.179], [0.094, 9.807, 9.19], [7.916, 8.716, 9.216], [2.395, 0.167, 6.006], [3.021, 6.123, 12.402], [8.962, 3.938, 16.719], [8.362, 2.306, 6.698], [5.204, 0.902, 16.132], [4.749, 7.971, 5.289], [0.517, 7.113, 5.827], [4.431, 6.442, 5.674], [8.613, 7.38, 9.743], [0.293, 8.938, 7.826], [7.802, 1.522, 12.332], [5.069, 9.499, 5.748], [5.207, 8.824, 17.936], [5.425, 2.224, 19.509], [9.113, 7.027, 18.613], [3.669, 9.092, 22.012], [4.786, 7.343, 22.301], [6.152, 0.34, 23.773], [5.149, 4.04, 20.199], [3.668, 5.597, 22.013], [4.784, 0.342, 22.298], [2.816, 5.341, 17.818], [6.413, 6.169, 14.78], [7.45, 9.086, 23.402], [3.669, 2.094, 22.011], [0.124, 5.747, 18.045], [8.92, 5.589, 22.013], [6.196, 2.086, 21.815], [8.594, 0.336, 23.824], [10.172, 2.384, 13.19], [6.325, 5.671, 19.689], [2.201, 9.09, 23.406], [1.379, 5.472, 19.689], [3.345, 3.844, 23.825], [9.073, 5.039, 14.349], [5.715, 5.778, 17.738], [8.594, 3.835, 23.823], [4.784, 3.845, 22.299], [8.599, 7.338, 23.83], [7.446, 2.086, 23.399], [3.812, 7.163, 18.025], [7.184, 2.624, 18.857], [0.926, 2.826, 17.953], [2.199, 2.092, 23.401], [10.174, 5.556, 15.884], [0.903, 3.843, 23.775], [8.921, 9.086, 22.012], [1.29, 8.895, 19.599], [4.983, 7.25, 20.031], [10.038, 7.338, 22.304], [10.034, 3.838, 22.3], [0.95, 9.081, 21.822], [7.449, 5.587, 23.402], [10.131, 0.428, 20.15], [6.147, 9.066, 19.676], [3.35, 7.345, 23.832], [9.04, 3.282, 18.576], [8.382, 6.72, 16.734], [2.157, 0.242, 19.504], [5.054, 0.308, 20.113], [6.197, 9.084, 21.818], [6.157, 7.338, 23.775], [1.52, 2.196, 19.78], [2.418, 3.864, 20.188], [6.153, 3.841, 23.773], [2.198, 5.593, 23.405], [7.691, 10.148, 19.108], [0.946, 2.086, 21.817], [2.354, 8.607, 17.866], [7.041, 5.1, 16.265], [6.197, 5.588, 21.817], [10.402, 7.243, 20.198], [0.947, 5.586, 21.819], [10.294, 3.694, 20.142], [9.31, 1.233, 17.82], [3.345, 0.344, 23.823], [8.918, 2.085, 22.009], [7.482, 7.481, 19.678], [0.907, 7.337, 23.78], [0.903, 0.342, 23.774], [3.727, 2.324, 18.32], [2.553, 3.566, 16.845], [9.875, 9.935, 15.015], [10.035, 0.337, 22.3], [3.478, 0.085, 17.374], [1.215, 4.297, 15.442], [7.725, 5.956, 12.604], [0.243, 7.347, 15.261], [0.995, 4.374, 12.714], [6.637, 8.481, 15.469], [4.138, 7.636, 15.967], [3.524, 6.829, 14.259], [5.54, 0.194, 11.796], [2.184, 0.596, 14.054], [9.988, 9.065, 18.401], [9.98, 1.671, 15.556], [2.44, 7.161, 19.792], [1.873, 1.364, 15.894], [8.167, 5.135, 19.053], [2.158, 10.271, 12.251], [6.779, 10.139, 14.037], [5.579, 1.974, 13.723], [9.809, 5.563, 9.487]]}, "structure_after_r2SCAN": {"cell_angstrom": [10.5, 10.5, 29.0], "elements": "Si O O Si O O Si O O O O O O O O O O O Si Si O Si O O O O Si Si O O Si O O Si Si O Si O Si Si O O O O Si Si O O O O O O O Si Si O O O Si Si Si O O Si O O O Si O O O Si O Hf Hf O Hf O O O Hf O O Hf O O O O O O Hf Hf Hf O O O O Hf O Hf Hf O O Hf Hf O O Hf O Hf Hf O Hf O Hf O Hf O O O O O Hf O O Hf O O O Hf O O O O O O O O O O O Hf O Hf La O La O La La O Hg O Hg O La O O O O O O La", "tags": "1101100101110010011011110110010001000101000001111001001000110110100010101112221221122122211212112222111212211222211211112211221211212112212211121111111111111111111", "positions_angstrom": [[5.259, 9.372, 10.825], [3.479, 6.635, 9.736], [6.627, 9.704, 5.312], [9.487, 1.729, 11.783], [10.29, 5.349, 11.532], [6.718, 4.893, 7.506], [4.509, 2.993, 8.219], [5.884, 2.936, 9.067], [7.6, 8.615, 7.603], [3.722, 3.308, 14.882], [5.639, 5.82, 11.266], [9.847, 2.472, 10.348], [5.556, 5.339, 5.168], [1.045, 4.351, 5.829], [4.132, 9.79, 9.752], [8.348, 3.036, 8.169], [1.243, 9.675, 5.443], [7.8, 4.692, 9.958], [0.887, 9.656, 11.792], [0.204, 8.68, 6.219], [4.587, 8.161, 11.672], [6.583, 0.978, 12.742], [6.233, 3.423, 15.522], [0.85, 8.957, 10.328], [4.457, 6.346, 7.288], [10.188, 0.264, 11.775], [4.27, 6.596, 11.196], [7.862, 9.688, 6.388], [9.864, 2.401, 6.132], [0.581, 8.537, 12.892], [4.021, 10.445, 8.328], [7.293, 3.114, 5.72], [2.915, 6.08, 5.195], [0.81, 2.244, 9.608], [3.371, 5.82, 8.351], [4.822, 3.277, 6.639], [7.117, 3.914, 8.749], [0.765, 0.73, 9.046], [1.555, 5.878, 6.085], [9.97, 8.514, 14.123], [3.652, 4.265, 8.768], [3.831, 10.454, 5.208], [1.917, 5.953, 7.666], [3.85, 1.557, 8.418], [6.113, 4.17, 6.167], [5.137, 2.451, 14.82], [6.584, 8.828, 10.068], [8.968, 9.884, 9.416], [8.496, 8.058, 13.591], [1.891, 1.73, 6.061], [5.171, 9.845, 7.347], [1.852, 2.827, 10.65], [8.015, 0.734, 6.877], [0.844, 2.901, 6.565], [9.115, 10.497, 18.454], [9.223, 9.119, 5.71], [2.683, 10.059, 7.493], [0.941, 3.118, 8.179], [0.069, 9.777, 9.174], [7.939, 8.617, 9.211], [2.395, 0.167, 6.006], [3.111, 6.023, 12.243], [8.833, 3.932, 16.367], [8.362, 2.306, 6.698], [4.903, 0.993, 15.502], [4.749, 7.971, 5.289], [0.517, 7.113, 5.827], [4.431, 6.442, 5.674], [8.663, 7.29, 9.734], [0.293, 8.938, 7.826], [7.88, 1.627, 11.954], [5.069, 9.499, 5.748], [5.158, 8.888, 17.525], [5.277, 2.262, 19.116], [8.956, 7.051, 18.252], [3.54, 9.107, 21.584], [4.658, 7.359, 21.872], [6.023, 0.356, 23.345], [5.004, 4.078, 19.774], [3.539, 5.613, 21.584], [4.655, 0.358, 21.87], [2.687, 5.362, 17.376], [6.176, 6.479, 14.311], [7.321, 9.102, 22.973], [3.54, 2.11, 21.582], [-0.036, 5.755, 17.626], [8.791, 5.605, 21.584], [6.067, 2.102, 21.386], [8.465, 0.352, 23.395], [10.185, 2.53, 13.008], [6.18, 5.694, 19.232], [2.073, 9.106, 22.977], [1.26, 5.475, 19.256], [3.216, 3.86, 23.396], [8.474, 5.214, 14.308], [5.586, 5.902, 17.311], [8.465, 3.85, 23.394], [4.655, 3.861, 21.87], [8.47, 7.354, 23.401], [7.318, 2.101, 22.971], [3.732, 7.156, 17.639], [7.021, 2.608, 18.463], [0.788, 2.841, 17.509], [2.07, 2.108, 22.972], [10.058, 5.529, 15.582], [0.774, 3.858, 23.346], [8.792, 9.102, 21.583], [1.182, 8.899, 19.176], [4.845, 7.29, 19.608], [9.909, 7.354, 21.876], [9.905, 3.853, 21.871], [0.821, 9.097, 21.393], [7.32, 5.603, 22.973], [9.998, 0.481, 19.737], [6.044, 9.089, 19.279], [3.222, 7.36, 23.403], [8.852, 3.303, 18.197], [8.198, 6.864, 16.403], [2.023, 0.277, 19.097], [4.913, 0.325, 19.673], [6.069, 9.1, 21.389], [6.028, 7.354, 23.346], [1.318, 2.197, 19.358], [2.279, 3.846, 19.723], [6.024, 3.857, 23.344], [2.07, 5.609, 22.976], [7.576, 10.149, 18.687], [0.817, 2.102, 21.388], [2.25, 8.631, 17.496], [6.982, 5.256, 15.62], [6.068, 5.604, 21.388], [10.302, 7.254, 19.778], [0.818, 5.602, 21.39], [10.16, 3.697, 19.723], [9.157, 1.256, 17.445], [3.216, 0.36, 23.395], [8.79, 2.101, 21.58], [7.35, 7.487, 19.328], [0.779, 7.353, 23.351], [0.774, 0.358, 23.346], [3.663, 2.395, 17.821], [2.464, 3.535, 16.447], [9.944, 9.96, 14.854], [9.906, 0.352, 21.871], [3.439, 0.07, 17.031], [1.027, 4.266, 15.024], [7.747, 6.177, 12.242], [0.136, 7.308, 15.015], [1.448, 4.189, 12.495], [6.611, 8.665, 15.155], [4.031, 7.843, 15.662], [3.46, 6.852, 14.072], [5.646, 0.151, 11.685], [2.344, 0.68, 13.813], [9.87, 9.087, 18.013], [9.996, 1.699, 15.3], [2.326, 7.148, 19.385], [1.889, 1.446, 15.612], [8.04, 5.153, 18.704], [2.345, 10.345, 12.023], [7.06, 10.515, 13.933], [5.633, 2.212, 13.253], [9.921, 5.406, 9.447]]}, "run_times": ["melt and quench of 2 cells with the learned potential PET-MAD, 64 runs (163 atoms): 2,840 to 6,545 s each on 4 vCPUs (AMD EPYC, Intel Xeon).", "r²SCAN relaxation, 112 runs (163 atoms): 130 to 1,193 s each on 16 vCPUs (AMD EPYC, Intel Xeon).", "HSE06 single point, 4 runs (163 atoms): 837 to 1,008 s each on 16 vCPUs (Intel Xeon)."]}